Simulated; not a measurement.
{"formula": "C8H10N2", "space_group": "P2_1/c", "property": "lattice thermal conductivity", "of": {"temperature_K": 600}, "method": {"name": "the phonons' Boltzmann equation with three-phonon, four-phonon and isotope scattering, and wave-like tunnelling between branches, on forces from r²SCAN+rVV10", "program": "The DFT code, phono3py 4.13 and FourPhonon 1.3, with our own scripts for the force constants", "known_error": "In our tests near 300 K, some in PBEsol, crystals that were too anharmonic for this method or had imaginary modes came out at 0.3 to 4 times the measured value."}, "notes": ["An element's sites are numbered in the order in which the structure lists them.", "Wavevectors q are in the reciprocal axes of the conventional cell.", "The remaining notes are on the crystal's structure and ground state.", "In a crystal of molecules, the gap in r²SCAN+rVV10 was typically 35 to 45% narrower than by G₀W₀ in our tests."], "caution": "Some of these results are doubtful; see the notes after them.", "structure": {"cell": {"a": 6.477, "b": 6.722, "c": 8.714, "beta": 116.28}, "sites": [["C", "4e", 0.0514, 0.0495, 0.2292], ["C", "4e", 0.2876, 0.0722, 0.359], ["C", "4e", 0.3021, 0.0374, 0.5381], ["C", "4e", 0.4518, 0.5664, 0.8251], ["H", "4e", 0.1871, 0.1412, 0.5589], ["H", "4e", 0.243, 0.6136, 0.0442], ["H", "4e", 0.3351, 0.2275, 0.3524], ["H", "4e", 0.3979, 0.7203, 0.8267], ["H", "4e", 0.4399, 0.5364, 0.6982], ["N", "4e", 0.1379, 0.5314, 0.3717]], "relaxed_in": "r²SCAN+rVV10", "starting_structure": "a measured one from the Crystallography Open Database"}, "values": {"conductivity_W_per_m_K": null}, "ground_state": {"method": "r²SCAN+rVV10", "program": "dft", "energy_above_hull_meV_per_atom": 176, "magnetic_order": "none"}, "notes_on_the_results": {"notes": ["The conductivity isn't settled, since the calculation gives its phonons a mean width of 27.3% of their frequencies, counting none as over 100%, which is too wide for the method, whose limit is 8%. That width may be the method's error, since the crystal has stiff bonds, with phonons up to 3088 cm⁻¹, and where such bonds swing, as in a molecular ion, this method can overstate four-phonon scattering. Without four-phonon scattering, whose calculated rates are unsure once they are so high, the mean width would be 2.7%. The fitted force constants give no imaginary phonon.", "Much of the heat would pass by tunnelling between modes, which this method overestimates in a crystal of weakly bound layers, chains or molecules. The solution itself came to 2.72 W/(m K), as a mean over directions. That and the figures below may be far off, and count as no values. In our tests, crystals that were too anharmonic mostly came out at 0.4 to 0.9 times their measured conductivities, but CuI at 4 times. The force constants were fitted to the forces in 70 randomly displaced supercells, with Born charges found by perturbation theory with r²SCAN.", "By direction, the solution came to 2.44 W/(m K) along a, 3.51 along b and 2.04 along c, and its principal values are 2.03, 2.61 and 3.51. The lowest lies 6° from c. The lowest isn't settled, since much of it is tunnelling between modes, which this method overestimates across weakly bound layers or chains. The middle principal value, 2.61, may be too high, since 90% of it is tunnelling between modes, which this method overestimates across weakly bound chains or molecules.", "The heat capacity is 2.80 MJ/(m³ K). In displacements as large as classical thermal motion's, the cubic forces are 19% of the harmonic ones. The strongest bonds set that figure, which says little of a loosely held atom. Over all the modes, most of which carry little heat, the phonons' widths are on average 27.3% of their frequencies, and would be 2.7% without four-phonon scattering. Four-phonon collisions make 31% of the scattering of those that carry the heat.", "Half of the heat is carried by phonons below 41 cm⁻¹, and nine tenths below 86, in a spectrum that reaches 3088 and whose widest gap runs from 1496 to 2287. Half is carried by free paths of over 3.3 nm, in modes that hold 0.60% of the heat capacity. Half is carried by phonons that are faster than 2.2 km/s, and half by those that live longer than 1.3 ps. These medians follow whichever modes still carry the heat, so more scattering can raise them.", "By frequency, in steps of 20 cm⁻¹ from zero, the shares of the heat are 5, 42, 31, 10, 5, 2 and 2%, with 4% above 140. By branch, counted from the lowest at each wavevector, the first 6 carry 31, 29, 20, 3, 6 and 1%, and the other 114 together 10%.", "These are the 8 modes with the largest shares of the heat on this mesh of 125 wavevectors, each with its number of equivalent wavevectors, its frequency, speed and lifetime, and their joint share: branch 1 at q = (0, 1/5, 0), ×2, 20 cm⁻¹, 1.9 km/s, 7.4 ps, 4.5%; branch 3 at q = (0, 0, 1/5), ×2, 39 cm⁻¹, 4.0 km/s, 2.1 ps, 4.4%; branch 3 at q = (0, 1/5, 1/5), ×4, 52 cm⁻¹, 3.5 km/s, 1.2 ps, 4.0%; branch 1 at q = (0, 0, 1/5), ×2, 20 cm⁻¹, 2.2 km/s, 6.1 ps, 3.8%; branch 2 at q = (1/5, 0, −1/5), ×2, 29 cm⁻¹, 2.6 km/s, 3.5 ps, 3.8%; branch 2 at q = (1/5, 1/5, −1/5), ×4, 35 cm⁻¹, 2.1 km/s, 3.0 ps, 3.7%; branch 2 at q = (0, 1/5, 1/5), ×4, 34 cm⁻¹, 2.4 km/s, 2.1 ps, 3.3%; branch 3 at q = (1/5, 1/5, −1/5), ×4, 58 cm⁻¹, 3.4 km/s, 1.0 ps, 3.2%. The modes nearest Γ also stand for the longer waves that the mesh misses, so their shares, and those of the lowest frequencies, depend on the mesh. The four-phonon rates are sampled at random, so the lifetime and share of a mode that is scattered mostly that way can be far off.", "It would be 10% higher without four-phonon scattering, the same with one isotope of each element, and the same by relaxation times, which treat every collision as resisting the flow. Tunnelling between modes gives 91% of it, or 2.5 W/(m K), which is left out of the shares of the heat above. In grains of 100 nm, whose walls scatter every phonon, it is 2.71 W/(m K), or 100% as much. That includes 2.5 W/(m K) of tunnelling, which was calculated again with the walls' scattering added to the modes' widths. Of the heat in those grains, tunnelling aside, half is carried below 46 cm⁻¹ and nine tenths below 88, and the lowest three branches carry 79%. Tunnelling isn't calculated again for the mean values without four-phonon scattering and with one isotope of each element, but is held at 2.5 W/(m K).", "By the fitted force constants, the lowest optical mode at Γ is 52 cm⁻¹, moving the atoms mostly along b, with 52% of its kinetic energy on C (26% on C1 and 14% on C4) and 40% on N; and the lowest mode of the waves that double the cell, at q = (0, 0, 1/2), is 43 cm⁻¹, moving the atoms mostly along b, with 63% of its kinetic energy on C (20% on C1 and 17% on C4) and 30% on N. A mode can be low because its atoms are heavy, so these shares needn't show which atom is held most loosely.", "At 600 K its phonons are strongly damped. Heat then also shifts their frequencies, which is left out, and can change the value by a third or more. The widths and the four-phonon share may be too high, and the conductivity too low, since the crystal has stiff bonds, with phonons up to 3088 cm⁻¹, and where such bonds swing, as in a molecular ion, this method can overstate four-phonon scattering. Hydrogen's zero-point motion is large, and its effect on the force constants is left out. In our test, r²SCAN gave LiH 1.5 times its measured conductivity, and NaH 3 times a pressed pellet's.", "In its harmonic spectrum, by frozen waves, a mode at Γ or on the zone's boundary is too soft, beside the calculation's noise, to be sure of its frequency or that it's real.", "The remaining notes are on the crystal's structure and ground state.", "Its volume ends 9% smaller than in the measured structure from which it began. The calculation leaves out thermal and zero-point expansion."]}, "run_times": {"this_property": ["Drawing of randomly displaced supercells: 6 s on 4 vCPUs (Intel Xeon).", "r²SCAN+rVV10 single point, 74 runs: from 5 s (120 atoms, 4 k-points) to 28 s (200 atoms, 4 k-points) on 16 vCPUs, summing to 17 min.", "r²SCAN DFPT permittivity and Born charges with their ground state (40 atoms, 24 k-points, further k-points of its own for the field's response): 15 s on 16 vCPUs (Intel Xeon).", "phono3py and FourPhonon, phonon Boltzmann transport with three-phonon scattering and randomly sampled four-phonon processes, after a fit of force constants to given forces (40 atoms, 125 three-phonon q-points): 12 min on 16 vCPUs (AMD EPYC).", "Together these used 8.0 vCPU-hours."]}}